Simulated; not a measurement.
{"formula": "Sc5Rh2PdIn2", "space_group": "P4/mbm", "property": "relaxed structure and formation energy", "method": {"name": "r²SCAN", "program": "dft", "known_error": "On alloys and other crystals with few anions or none in our tests, it missed measured formation enthalpies by 0.05 eV per atom and volumes by 1.5% on average. Its competing phases and elements may have used any of our builds. Put on one zero, their energies agreed within 0.13 meV per atom in nine of ten, but about one magnetic run in fifty ended in another state."}, "notes": ["A learned potential took the relaxation's first steps, and DFT finished it. No distortion of lower symmetry was looked for, except any that an order of spins or orbitals brings, so the crystal may be unstable against one.", "The hull is built from a list of measured and predicted phases of these elements, in the same method. Most of those were relaxed by a learned potential and then loosely by DFT, which in a few left the potential's cell as it was.", "In our tests the cohesive energies of 22 transition metals missed by 0.4 eV per atom on average, and a compound carries its elements' errors in proportion.", "The states at the Fermi level are averaged over about 0.1 eV.", "A label such as Sc1 counts that element's sites, in the structure's order.", "Our list of phases has no other structure of this formula, so none was compared."], "structure": {"cell": {"a": 10.978, "c": 3.351}, "sites": [["Sc", "2c", 0, 0.5, 0.5], ["Sc", "8j", 0.0721, 0.1973, 0.5], ["Rh", "4g", 0.3662, 0.8662, 0], ["Pd", "2a", 0, 0, 0], ["In", "4g", 0.1722, 0.6722, 0]], "relaxed_in": "r²SCAN", "before_relaxation": {"source": "a calculated one from the Alexandria database", "space_group": "P4/mbm", "cell": {"a": 11.036, "c": 3.37}, "sites": [["Sc", "2c", 0, 0.5, 0.5], ["Sc", "8j", 0.0722, 0.1968, 0.5], ["Rh", "4g", 0.3658, 0.8658, 0], ["Pd", "2a", 0, 0, 0], ["In", "4g", 0.1717, 0.6717, 0]]}}, "values": {"formation_energy_eV_per_atom": -0.74, "energy_above_hull_meV_per_atom": 111, "cohesive_energy_eV_per_atom": 4.73, "band_gap_eV": 0.0, "states_at_fermi_level_per_eV_per_atom": 0.64, "unenhanced_sommerfeld_coefficient_mJ_per_K2_per_mol_of_atoms": 1.5, "density_g_per_cm3": 6.3, "volume_Å3_per_atom": 20.2, "magnetic_order": "none", "dimensions_of_bonding": 3, "is_polar": false, "nearest_neighbours_Å": {"Sc–Rh": 2.59, "Sc–Pd": 2.85, "Rh–In": 3.01}, "neighbours": {"Sc1": "4 Rh at 2.67 Å, 4 In at 3.15 Å and 6 Sc (2 at 3.35 and 4 at 3.42 Å)", "Sc2": "2 Rh at 2.59 Å (81° apart), 2 Pd at 2.85 Å, 5 Sc (2 at 3.26, 2 at 3.35 and 1 at 3.42 Å) and 4 In (2 at 3.28 and 2 at 3.47 Å)", "Rh": "6 Sc (4 at 2.59 and 2 at 2.67 Å), 3 In (1 at 3.01 and 2 at 3.39 Å) and 2 Rh at 3.35 Å", "Pd": "8 Sc at 2.85 Å [cube]", "In": "3 Rh (1 at 3.01 and 2 at 3.39 Å), 10 Sc (2 at 3.15, 4 at 3.28 and 4 at 3.47 Å) and 2 In at 3.35 Å"}, "shortest_distances_of_other_pairs_Å": {"Pd–Pd": 3.35}, "lowest_mixture_of_other_formulas": [{"formula": "Sc5Pd2In4", "space_group": "Pbam", "share_of_atoms": 0.44, "formation_energy_eV_per_atom": -0.746, "structure_is_by_analogy": true}, {"formula": "ScRh", "space_group": "Pm-3m", "share_of_atoms": 0.392, "formation_energy_eV_per_atom": -1.075, "structure_is_from": "the Materials Project"}, {"formula": "Sc2In", "space_group": "P6_3/mmc", "share_of_atoms": 0.12, "formation_energy_eV_per_atom": -0.477, "structure_is_from": "the Materials Project"}, {"formula": "Sc6RhPd5", "space_group": "Cmmm", "share_of_atoms": 0.048, "formation_energy_eV_per_atom": -0.93, "structure_is_from": "Alexandria"}], "energy_above_that_mixture_meV_per_atom": 111}, "notes_on_the_results": {"notes": ["The formation energy is relative to hcp Sc (ferromagnetic in r²SCAN, unlike the real metal; the moments lower that metal by about 40 meV per Sc atom), fcc Rh, fcc Pd (ferromagnetic in r²SCAN, unlike the real metal; the moments lower that metal by about 10 meV per Pd atom) and tetragonal In.", "No lower state came from starting with parallel or opposed spins."]}, "run_times": {"relaxation_and_ground_state": ["The learned potential PET-MAD, first guess at the structure, which DFT may not use (20 atoms): 10 s on 4 vCPUs (AMD EPYC).", "r²SCAN single point, 2 runs (20 atoms): 28 s (108 k-points, light settings) and 57 s (20 k-points, spin-polarised) on 4 vCPUs.", "r²SCAN single point, 10 runs: from 13 s (20 atoms, 108 k-points, spin-polarised, light settings) to 2.0 min (40 atoms, 54 k-points, spin-polarised, light settings) on 16 vCPUs (Intel Xeon), summing to 5.3 min.", "r²SCAN relaxation (20 atoms, 108 k-points, 5 steps): 16 s on 16 vCPUs (Intel Xeon).", "r²SCAN single point with band energies (20 atoms, 108 k-points, bands at 84 k-points): 25 s on 16 vCPUs (Intel Xeon).", "Together these used 1.7 vCPU-hours."]}}